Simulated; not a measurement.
{"formula": "TlErTe2", "space_group": "R-3m", "property": "orbital make-up of the electronic states", "method": {"name": "r²SCAN+rVV10, with Löwdin's projections of the states", "program": "our DFT code", "known_error": "In our tests on 61 crystals, our DFT code and VASP agreed within 0.05 eV on a centre and 1 point on a share nine times in ten, but another choice of orbitals often changes a share by 10 to 60% of itself, and typically moves a centre by 0.1 eV, or by 0.3 for an early metal's d and 0.7 for a metal's p."}, "notes": ["Our DFT code projects the states on free atoms' orbitals, made orthogonal by Löwdin's method, and our own script averages over energy, so counts and shares are approximate.", "A shell's centre is the mean energy of the middle 80% of its filled states, over all its element's atoms, and its marks are the means around their 10% and 90% points. Its count includes its share of the bonds, so a formally empty shell has one too.", "Energies are from the valence-band top, and states are counted down to −17 eV. A shell may have gaps between its marks, so its centre is a mean and needn't be a level. Weight in a distant band can pull a mark far out, and the centre too.", "The shares of the highest filled and the lowest empty state are means over any states that are degenerate with them. Those within 0.3 eV can differ, since a flatter band nearby can outweigh that state.", "The rest of the states lies in shells that aren't named, such as most elements' outer s, or in no orbital, as between the atoms. Most metals' empty p shells aren't projected on, so their neighbours' counts and shares take in part of that weight.", "The d shell of Er is wide enough to take in part of the neighbours' states, so its weight in the filled states can be too high.", "These states are calculated without spin–orbit coupling, which would split Te 5p and Tl 6p.", "The remaining notes are on the crystal's structure and ground state.", "Er is calculated as trivalent, with its 4f electrons held in the core, so their moment and levels are left out. Its PAW file is pslibrary's, regenerated with an added f projector that was set by agreement with VASP.", "Without spin–orbit coupling, a narrow gap in r²SCAN+rVV10 of a compound of Sb, Te, Hg or Tl can be too wide as well as too narrow.", "With spin–orbit coupling a gap in r²SCAN+rVV10 is usually too narrow, so it needn't be nearer the real one than the gap without.", "The ground state's values with spin–orbit coupling are our DFT code's without it, plus the changes that VASP finds in r²SCAN, since our DFT code can't add it with our PAW files that hold 4f electrons in the core."], "caution": "The crystal's structure or ground state is in some doubt; see the notes after the results.", "values": {"filled_shells": {"Tl 6s": {"electrons_per_atom": 1.9, "centre_eV": -5.54, "lower_mark_eV": -6.8, "upper_mark_eV": -1.9}, "Tl 6p": {"electrons_per_atom": 1.0, "centre_eV": null, "lower_mark_eV": null, "upper_mark_eV": -2.3}, "Er 5d": {"electrons_per_atom": 1.9, "centre_eV": null, "lower_mark_eV": null, "upper_mark_eV": -1.9}, "Te 5s": {"electrons_per_atom": 1.7, "centre_eV": -11.39, "lower_mark_eV": -12.2, "upper_mark_eV": -9.9}, "Te 5p": {"electrons_per_atom": 4.5, "centre_eV": -2.87, "lower_mark_eV": -4.8, "upper_mark_eV": -1.6}}, "shares_within_0.3_eV_of_the_valence_band_top_percent": {"Te 5p": 73, "Tl 6s": 22, "Er 5d": 2, "Tl 6p": 2, "Te 5s": 1, "the rest": 1}, "shares_within_0.3_eV_of_the_conduction_band_bottom_percent": {"Er 5d": 76, "Te 5p": 8, "Tl 6p": 4, "Te 5s": 1, "the rest": 11}, "shares_of_the_highest_filled_state_percent": {"Te 5p": 76, "Tl 6s": 23, "Te 5s": 1, "the rest": 1}, "shares_of_the_lowest_empty_state_percent": {"Er 5d": 74, "Te 5p": 6, "Tl 6p": 5, "Te 5s": 1, "the rest": 14}}, "structure": {"cell": {"a": 4.369, "c": 24.278}, "sites": [["Tl", "3a", 0, 0, 0], ["Er", "3b", 0, 0, 0.5], ["Te", "6c", 0, 0, 0.2377]], "relaxed_in": "r²SCAN+rVV10", "starting_structure": "a calculated one from the Materials Project"}, "ground_state": {"method": "r²SCAN+rVV10", "program": "our DFT code", "energy_above_hull_meV_per_atom": 0, "magnetic_order_without_4f_moments": "none"}, "notes_on_the_results": {"notes": ["Part of Tl 6p lies far down, among the s bands, which pull its lower mark down to −11.5 eV, and can pull its centre too, which comes out at −4.92 eV, so neither is given as a value.", "Part of Er 5d lies far down, among the s bands, which pull its lower mark down to −10.3 eV, and can pull its centre too, which comes out at −3.53 eV, so neither is given as a value.", "The remaining notes are on the crystal's structure and ground state.", "The ground state's band edges weren't searched for again with spin–orbit coupling, so its gap with that may be too wide."]}, "run_times": {"this_property": ["Our DFT code, r²SCAN+rVV10 single point with density of states (4 atoms, 8×8×8 k-mesh, 15×15×15 k-mesh for the density of states): 12 s on 16 vCPUs (AMD EPYC)."]}}